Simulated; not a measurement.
{"material": "P6₃/mmc Lu(10-10) on Cmcm HfSi₂(001)", "family": "joints between two conductors", "design": {"substrate": "HfSi2", "film": "Lu", "fit": 1}, "method": "One abrupt interface between two stoichiometric slabs in vacuum, at 0 K, with the film strained to the substrate. Indices are on the axes of each space group's standard setting. Each crystal was relaxed beforehand in r²SCAN+rVV10 in VASP. The learned potential PET-MAD ranked its faces and endings, and with D3 chose the arrangement, and but for magnetic metals and some other magnets set the film's thinning and inner displacements and each slab's far face, which DFT holds as they are. r²SCAN+rVV10 in our DFT code (PAW, 480 eV, dipole correction) relaxed up to 6 Å on each side of the interface, and the same atoms of each slab alone, for up to three pairs of endings. The values are those of the pair with the highest work of separation less the cost of its two cuts, which is the potential's less what the bare slabs gain in DFT.", "check_against_measurements": {"summary": "The works were compared with published values for 30 pairs. The 6 pairs of solid elements, whose values rest on estimated surface energies, were 0.27 J/m² off (root mean square), but the 24 of a metal on a carbide, nitride or boride, mostly measured as liquid drops and then raised by 28% (the median by which the solid metals' calculated surface energies exceed their liquids' measured surface tensions), were 1.3 J/m² too high on average, and their differences hardly beat predicting none (1.15 against 1.26 J/m²). The work functions of 41 faces, nearly all of elements, were 0.31 eV off, and 0.11 eV too low on average. Works between other compounds, and the distance, are unchecked. About a fifth of the library was added after this comparison: most of its magnets, ordered alloys and semimetals, every crystal of over 24 atoms, and those with Pr, Nd or a noble gas.", "properties": {"work of separation": {"bar": "missed, with an error in a change of 1.18 J/m², against a bar of 0.45 and 1.44 for predicting no change", "least_change_taken_as_resolved": "1.45 J/m²"}, "contact potential": {"bar": "missed, with an error in a change of 0.41 eV, against a bar of 0.30 and 0.82 for predicting no change", "least_change_taken_as_resolved": "0.45 eV"}}}, "known_limit": "Where our DFT code holds a lanthanide's 4f shell in the core, it uses pslibrary's PAW files with an added f projector. That projector was set by agreement with VASP, so a repeat in VASP isn't wholly independent.", "warnings": ["The 4f electrons of Lu are held in the core, as for a trivalent atom, by pslibrary's PAW files with an added f projector that was set by agreement with VASP.", "Nothing tests how far the two crystals would react in time, or whether this interface could be grown. Other faces, endings or oxygen contents can give very different values."], "substrate": {"formula": "HfSi2", "space_group": "Cmcm", "lattice_lengths_A": [3.649, 14.542, 3.638], "face": "(001)", "cells_in_the_ending": 1, "outer_planes_before_relaxing": "HfSi₂, HfSi₂ at 1.8 Å", "on_the_relaxed_bare_face": "each element's outermost atom lies at a depth of 0.0 Å for Si and 0.2 Å for Hf", "bare_work_function_eV": 4.47}, "film": {"formula": "Lu", "space_group": "P6_3/mmc", "lattice_lengths_A": [3.5, 3.5, 5.46], "face": "(10-10)", "cells_in_the_ending": 1, "outer_planes_before_relaxing": "Lu, Lu at 1.0 Å", "note": "The lattice lengths are the unstrained crystal's, and the bare levels the strained film's.", "bare_work_function_eV": 3.65}, "fit": "4 cells of Lu(10-10) on 3 of HfSi₂(001), with [2-423] along [310], in 79.6 Å² and 95 atoms; the film is strained by +3.9% and +0.2% in the plane and −1.9% along its normal", "values": {"work_of_separation_J_per_m2": 2.75, "shortest_distance_across_A": 2.66, "contact_potential_eV": -0.82}, "standard_errors": {}, "definitions": {"work_of_separation_J_per_m2": "The energy to part the interface into two relaxed slabs, with the film still strained.", "shortest_distance_across_A": "The shortest distance between an atom of the substrate and one of the film.", "contact_potential_eV": "The film's work function less the substrate's, on the bare faces that join."}, "search": ["the learned potential PET-MAD, with D3's dispersion, relaxed 32 placings, and has a work of separation of 3.22 J/m² for this one", "HfSi₂ ends, before relaxing and in one cell of its face, in HfSi₂, HfSi₂ at 1.8 Å", "Lu ends, before relaxing and in one cell of its face, in Lu, Lu at 1.0 Å"], "other_endings": [], "bonding": "shortest distance across 2.66 Å (Lu–Si, the film's atom first); contacts within 1.17 times their covalent radii and 0.7 Å of both atoms' shortest: Lu–Si 20.1 per nm² at 2.66–3.24 Å, Lu–Hf 7.5 per nm² at 2.97–3.59 Å", "structure": {"cell_A": [[5.474, 7.271, 0.0], [-5.474, 7.271, 0.0], [0.0, 0.0, 35.84]], "symbols": "Hf Si Si Hf Si Si Hf Si Si Hf Si Si Hf Si Si Hf Si Si Hf Si Si Hf Si Si Hf Si Si Hf Si Si Hf Si Si Hf Si Si Hf Si Si Hf Si Si Hf Si Si Hf Si Si Hf Si Si Hf Si Si Hf Si Si Hf Si Si Hf Si Si Lu Lu Lu Lu Lu Lu Lu Lu Lu Lu Lu Lu Lu Lu Lu Lu Lu Lu Lu Lu Lu Lu Lu Lu Lu Lu Lu Lu Lu Lu Lu Lu", "substrate_atoms": 63, "positions_from_the_learned_potential_A": [[1.83, 8.79, 6.99], [-3.64, 6.73, 6.72], [0.01, 10.86, 7.0], [0.0, 13.04, 8.65], [0.0, 7.99, 8.72], [1.83, 10.91, 8.68], [1.83, 8.81, 10.55], [-3.65, 6.47, 10.53], [0.0, 10.91, 10.56], [-0.0, 13.01, 12.35], [0.0, 8.05, 12.35], [1.82, 10.91, 12.35], [1.82, 8.81, 14.15], [-3.65, 6.43, 14.16], [-0.01, 10.91, 14.17], [-0.02, 12.99, 16.03], [-0.04, 8.07, 15.93], [1.82, 10.92, 16.0], [1.82, 8.8, 17.63], [-3.65, 6.39, 18.07], [0.01, 10.76, 17.77], [-1.82, 8.79, 6.99], [3.65, 6.73, 6.72], [1.83, 3.59, 7.0], [1.83, 5.77, 8.65], [-3.65, 7.99, 8.72], [-1.82, 10.91, 8.68], [-1.82, 8.81, 10.55], [3.65, 6.47, 10.53], [1.83, 3.64, 10.56], [1.82, 5.74, 12.35], [-3.65, 8.05, 12.35], [-1.82, 10.91, 12.35], [-1.86, 8.8, 14.15], [3.66, 6.48, 14.17], [1.83, 3.65, 14.17], [1.82, 5.81, 15.97], [-3.65, 7.85, 15.98], [-1.86, 10.92, 16.03], [-1.97, 8.74, 17.69], [3.61, 6.85, 17.91], [1.83, 3.76, 17.77], [0.0, 1.52, 6.99], [0.0, 6.73, 6.72], [-1.82, 3.59, 7.0], [-1.82, 5.77, 8.65], [3.65, 7.99, 8.72], [0.0, 3.64, 8.68], [0.0, 1.54, 10.55], [0.0, 6.47, 10.53], [-1.82, 3.64, 10.56], [-1.82, 5.74, 12.35], [3.65, 8.05, 12.35], [-0.0, 3.64, 12.35], [0.03, 1.53, 14.15], [-0.01, 6.48, 14.17], [-1.81, 3.64, 14.17], [-1.8, 5.72, 16.03], [3.69, 8.08, 15.93], [0.03, 3.64, 16.03], [0.15, 1.47, 17.69], [0.04, 6.85, 17.91], [-1.83, 3.49, 17.77], [-3.64, 8.92, 29.12], [-0.9, 3.46, 28.23], [-3.63, 7.1, 26.32], [-0.9, 1.65, 25.42], [-3.63, 8.94, 23.5], [-0.87, 3.53, 22.6], [-3.64, 7.36, 20.63], [3.99, 8.89, 20.14], [-3.64, 5.28, 29.12], [4.58, 7.1, 28.23], [1.84, 10.74, 26.32], [-0.9, 12.56, 25.42], [-3.64, 5.28, 23.37], [4.61, 7.04, 22.64], [1.82, 11.09, 20.35], [-0.64, 12.65, 19.7], [1.84, 8.92, 29.12], [-0.9, 10.74, 28.23], [1.84, 7.1, 26.32], [-0.9, 8.92, 25.42], [1.83, 8.89, 23.11], [-0.93, 10.82, 22.61], [1.83, 6.4, 20.06], [-0.34, 8.89, 20.14], [1.84, 5.28, 29.12], [-0.9, 7.1, 28.23], [1.84, 3.47, 26.32], [-0.9, 5.29, 25.42], [1.84, 5.28, 23.32], [-0.93, 7.02, 22.64], [1.83, 3.16, 20.46], [-1.17, 5.35, 19.7]], "relaxed_positions_A": [[1.83, 8.79, 6.99], [-3.64, 6.73, 6.72], [0.01, 10.86, 7.0], [0.0, 13.04, 8.65], [0.0, 7.99, 8.72], [1.83, 10.91, 8.68], [1.83, 8.81, 10.55], [-3.65, 6.47, 10.53], [0.0, 10.91, 10.56], [0.0, 13.01, 12.35], [0.0, 8.05, 12.35], [1.82, 10.91, 12.35], [1.82, 8.8, 14.15], [-3.65, 6.42, 14.17], [-0.01, 10.91, 14.18], [-0.02, 12.99, 16.06], [-0.05, 8.07, 15.94], [1.82, 10.91, 16.03], [1.82, 8.79, 17.66], [-3.65, 6.42, 18.06], [0.0, 10.76, 17.8], [-1.82, 8.79, 6.99], [3.65, 6.73, 6.72], [1.83, 3.59, 7.0], [1.83, 5.77, 8.65], [-3.65, 7.99, 8.72], [-1.82, 10.91, 8.68], [-1.82, 8.81, 10.55], [3.65, 6.47, 10.53], [1.83, 3.64, 10.56], [1.82, 5.74, 12.35], [-3.65, 8.05, 12.35], [-1.82, 10.91, 12.35], [-1.85, 8.8, 14.15], [3.67, 6.48, 14.17], [1.82, 3.66, 14.18], [1.82, 5.83, 15.99], [-3.65, 7.87, 15.97], [-1.87, 10.91, 16.05], [-1.97, 8.76, 17.71], [3.64, 6.82, 17.91], [1.82, 3.76, 17.81], [0.0, 1.52, 6.99], [0.0, 6.73, 6.72], [-1.82, 3.59, 7.0], [-1.82, 5.77, 8.65], [3.65, 7.99, 8.72], [0.0, 3.64, 8.68], [0.0, 1.54, 10.55], [0.0, 6.47, 10.53], [-1.82, 3.64, 10.56], [-1.82, 5.74, 12.35], [3.65, 8.05, 12.35], [0.0, 3.64, 12.35], [0.03, 1.53, 14.15], [-0.02, 6.48, 14.17], [-1.82, 3.64, 14.18], [-1.8, 5.72, 16.06], [3.7, 8.07, 15.94], [0.04, 3.64, 16.05], [0.15, 1.48, 17.71], [0.01, 6.83, 17.91], [-1.83, 3.49, 17.79], [-3.64, 8.91, 29.31], [-0.9, 3.46, 28.42], [-3.64, 7.1, 26.51], [-0.9, 1.64, 25.61], [-3.64, 8.94, 23.63], [-0.83, 3.53, 22.7], [-3.64, 7.32, 20.68], [3.98, 8.89, 20.18], [-3.64, 5.28, 29.31], [4.57, 7.09, 28.42], [1.84, 10.73, 26.51], [-0.9, 12.55, 25.61], [-3.64, 5.24, 23.48], [4.66, 7.05, 22.72], [1.83, 11.03, 20.47], [-0.64, 12.6, 19.76], [1.84, 8.91, 29.31], [-0.9, 10.73, 28.42], [1.84, 7.1, 26.51], [-0.9, 8.91, 25.61], [1.83, 8.9, 23.28], [-0.98, 10.8, 22.7], [1.83, 6.42, 20.06], [-0.32, 8.89, 20.18], [1.84, 5.28, 29.31], [-0.9, 7.09, 28.42], [1.84, 3.46, 26.51], [-0.9, 5.28, 25.61], [1.83, 5.33, 23.41], [-1.0, 7.04, 22.72], [1.83, 3.16, 20.51], [-1.18, 5.32, 19.76]], "largest_force_eV_per_A": 0.049}, "run_times": ["structure search with the learned potential PET-MAD and D3 (95 atoms): 189 s on 16 vCPUs (AMD EPYC).", "r²SCAN+rVV10 relaxation of a slab in our DFT code, 2 runs (32 to 95 atoms): 112 to 688 s each on 16 vCPUs (AMD EPYC, Intel Xeon).", "r²SCAN+rVV10 single point of a slab in our DFT code, 2 runs (32 to 95 atoms): 55 to 1,067 s each on 16 vCPUs (AMD EPYC).", "r²SCAN+rVV10 relaxation of a slab in our DFT code (63 atoms): 71 s on 16 vCPUs (Intel Xeon).", "r²SCAN+rVV10 single point of a slab in our DFT code (63 atoms): 34 s on 16 vCPUs (AMD EPYC)."]}